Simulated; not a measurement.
{"material": "amorphous SiO₂/largely crystalline HfO₂ with an oxide layer of 75% Y and 25% Ta", "family": "dipole layers between amorphous silica and largely crystalline hafnia", "design": {"dopant": "Y", "codopant": "Ta", "share": 25}, "added_cations_1e14_per_cm2": {"Ta": 1.81, "Y": 5.44}, "method": "Learned potentials made this structure. NEP89 quenched the two films, and PET-MAD relaxed them, and then, with every mass set to 25 u, melted the middle of the stack at 5000 K, held it at 3200 K for 4.5 ps, cooled it to 1400 K in 9 ps and then to 100 K, and relaxed it. r²SCAN in our DFT code at 500 eV (PAW, Γ point, dipole correction) then relaxed it for up to 12 steps, towards 0.12 eV/Å. Atoms tagged 0 stayed where the potentials put them, and those tagged 2 moved as one body. The undoped stacks' and crystalline oxides' values were calculated beforehand in our DFT code, with the same PAW files. A threshold shift is the vacuum step of a blank, which is the same stack with a layer of HfO₂, less this stack's.", "check_against_measurements": {"summary": "This method missed its check against measured shifts twice. At first, against the stack with no layer, only three of La, Al, Y, Mg and Sc had the right sign, where four were asked. The blank was brought in after that, and Ti, Ta, Sr and three lanthanides were tried, the last with Y standing in for them in the melt. Differences between layers were then 0.32 V off (root mean square), where 0.25 was allowed and predicting no change gives 0.44. Against the blank, ten of the 11 shifts were too negative, and two of the three measured as positive weren't reproduced. The most negative shift was about twice the largest reported for it, and for the four new elements with negative measured shifts, differences were no better than predicting none. So the check supports a large change's direction, and not its size. Most measured doses are unknown, and two values are inferred from abstracts. The other elements, and the gap, thickness and energy, are unchecked.", "properties": {"threshold shift": {"bar": "missed, with differences between layers 0.32 V off, where 0.25 was allowed and predicting no change gives 0.44, and two of three measured positive shifts not reproduced", "least_change_taken_as_resolved": "0.75 V"}}}, "limits": "There is no silicon channel, gate metal or fixed charge, and the layer was put at the interface by hand. The potentials have no explicit long-range electrostatics. PET-MAD's energies favour large dipoles more than r²SCAN's do, so it probably exaggerates differences between layers. The slab's free faces can set its gap. The melt's height is fixed by an assumed volume for each oxide, which the added thickness mostly repeats.", "zero_of_the_shifts": "The blank only adds HfO₂ to HfO₂, which should shift nothing, yet its vacuum step lies 0.26 ± 0.05 V from that of the stack with no layer, for an unknown cause. So the zero of these shifts is unsure by about that much, and those from the blank were mostly more negative than the measured ones. This layer's mean shift is negative from the blank and positive from the stack with no layer, so the calculation doesn't show which way it moves a threshold.", "cells": 128, "threshold_shift_V": {"mean": -0.205, "standard_error": 0.072}, "added_thickness_angstrom": {"mean": 2.724, "standard_error": 0.024}, "slab_gap_r2SCAN_plus_HSE06_opening_eV": {"mean": 4.962, "standard_error": 0.042}, "energy_per_cation_from_crystalline_oxide_eV": {"mean": -0.103, "standard_error": 0.033}, "single_cells_shifts_V": [0.35, 0.05, -1.65, -0.11, -1.48, -0.73, 0.96, -1.07, 0.03, -0.87, -0.46, -0.57, -1.83, 0.42, 0.12, 0.87, -1.35, -0.51, 1.18, -0.35, 0.02, -0.36, 0.7, -1.15, 0.97, -0.16, -0.02, -0.66, -0.52, -0.49, 0.41, -0.64, -1.23, 0.0, 0.4, 0.08, -0.33, 0.47, -0.79, 0.7, -0.16, 0.18, -0.44, 0.25, -0.39, -0.27, 0.56, 1.1, 1.19, 1.06, 0.9, 0.84, -1.1, -0.1, -0.86, 0.06, 0.65, -0.24, 0.51, -1.68, -0.31, -1.11, -0.24, -0.65, -1.09, -0.02, -1.77, -0.02, -1.32, 0.01, 0.34, 1.15, 0.19, 0.36, -1.05, -0.42, -1.21, -0.62, -0.97, -0.03, 0.17, -0.17, -0.91, 0.68, -1.08, -1.23, 0.35, 1.17, -1.88, -0.94, 2.08, 0.51, 0.61, 1.41, 1.15, -1.27, -0.57, -0.31, 0.25, -0.89, -1.06, -1.07, 0.49, -1.02, -0.29, -0.94, 1.0, -0.32, -0.41, -1.89, -0.42, -1.67, -0.33, 0.43, 0.63, 0.05, 0.33, -0.33, 0.82, -1.22, -0.58, -0.92, 0.47, -0.65, -0.83, -0.65, 1.13, 0.23], "report": "Means over 128 cells, each ± its standard error. Of its oxygens, 23% also bind Si and 52% Hf. Its depths have a standard deviation of 1.6 Å.\nY: effective coordination number 5.2, with Y–O bonds of 2.26 Å. Of its oxygens, 42% also bind Si and 54% Hf. Its depths have a standard deviation of 1.9 Å.\nAgainst the stack with no layer, Si–O–Si bridges change by −2.0 ± 0.2 a cell, and oxygens on just one Si by +4.1 ± 0.4. Against the blank, whose HfO₂ itself opens about two bridges, they change by +0.0 ± 0.2 and +0.0 ± 0.3.\nThickness added to the stack with no layer: +2.72 ± 0.02 Å. The melt was held 2.84 Å taller, by an assumed 39.1 Å³ for each added cation with its oxygen, so this thickness mostly repeats an input.\nGap of the whole slab: 4.96 ± 0.04 eV, against 5.09 in the blank. It is r²SCAN's mean of 3.89 eV, plus the 1.07 eV that HSE06 adds in 4 of the cells.\nIn r²SCAN the highest filled state lies 95% on O, with 29% in the two unmelted outer layers. In r²SCAN the lowest empty state lies 40% on O, 32% on Hf, 23% on Ta, with 38% in the two unmelted outer layers. A state's shares are as our DFT code divides it among the atoms, and another division would give other shares.\nEnergy to take in a cation from Ta₂O₅ (space group 15, relaxed in r²SCAN in VASP) and Y₂O₃ (space group 206, relaxed in r²SCAN in VASP): −0.10 ± 0.03 eV. It includes what the fast quench leaves in the glass.\nr²SCAN's root mean square force on the melted atoms was 0.18 eV/Å before it relaxed them. The largest force left in a cell has a median of 0.11 eV/Å, and is at most 1.26.", "run_times": ["melt and quench of 2 cells with the learned potential PET-MAD, 64 runs (166 atoms): 3,038 to 5,411 s each on 4 vCPUs (AMD EPYC).", "r²SCAN relaxation in our DFT code, 128 runs (166 atoms): 117 to 782 s each on 16 vCPUs (AMD EPYC, Intel Xeon).", "HSE06 single point in our DFT code, 4 runs (166 atoms): 373 to 841 s each on 16 vCPUs (AMD EPYC, Intel Xeon)."]}